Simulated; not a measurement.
{"formula": "K2Ag4S3", "space_group": "C2/m", "property": "point defect", "of": {"defect": "Cl on S's site", "site": ["S", "4i", 0.354, 0, 0.4595]}, "method": {"name": "DD-RSH-CAM supercell at one k-point, with the atoms held where r²SCAN left them after a search in PBEsol, and corrected for its size", "program": "VASP 6.6.1, with our DFT code for the band gap and the permittivities, and pydefect 0.10.1 for the correction", "known_error": "Seventeen donors' levels were 0.19 eV from measured ones on average, but the six deeper than 0.1 eV were 0.4 off and the worst 1.7."}, "notes": ["Charges from +1 to −1 were calculated, in a supercell of 54 atoms whose images lie 10.9 Å apart. There, at one mean-value k-point, away from Γ, VASP relaxed twelve defect structures with PBEsol, and then, with r²SCAN, the best at each charge that the defect held. A relaxation stops, often at its first step in the second functional, once it is predicted to gain under 4 meV more in the first or 8 meV in the second, and that gain is counted. One that runs out of steps may have up to 50 meV left. The size correction (after Kumagai and Oba) uses a static permittivity of 8 to 22 by axis, from our DFT code's perturbation theory with r²SCAN. That functional gives this crystal a direct gap of only 0.38 eV, so the permittivity is a rough one, from a coarse k-mesh that avoids the points of high symmetry. Of three sites it is on the one that is lowest at a charge of +1, by 0.00 and 0.27 eV in PBEsol. Its other charges were started only there, and on another site its levels may differ.", "Only the nearest neighbours are listed, so longer bonds may be left out.", "A shallow level's depth isn't the hybrid's own, since the model takes its mass and permittivity from the study in r²SCAN.", "The remaining notes are on the crystal's structure and ground state.", "r²SCAN puts Cu's and Ag's filled d levels too high, so such a compound's gap is typically 0.6 to 1.1 eV too narrow, and can close."], "caution": "Some of these results are doubtful; see the notes after them.", "values": {"host_band_gap_eV": 1.28, "stable_charges": [1, 0], "transition_levels": [{"charges": "+1/0", "above_valence_band_eV": 1.26, "below_conduction_band_eV": 0.02, "kind": "shallow donor"}]}, "structure": {"cell": {"a": 17.573, "b": 4.265, "c": 11.586, "beta": 108.25}, "sites": [["K", "4i", 0.1679, 0, 0.3404], ["K", "4i", 0.3134, 0, 0.1587], ["Ag", "4i", 0.092, 0, 0.0111], ["Ag", "4i", 0.0888, 0, 0.5848], ["Ag", "4i", 0.4777, 0, 0.8677], ["Ag", "4i", 0.4868, 0, 0.6223], ["S", "4i", 0.0332, 0, 0.7753], ["S", "4i", 0.3378, 0, 0.886], ["S", "4i", 0.354, 0, 0.4595]], "relaxed_in": "r²SCAN", "starting_structure": "a measured one from the Crystallography Open Database"}, "ground_state": {"method": "r²SCAN", "program": "our DFT code", "energy_above_hull_meV_per_atom": 0, "magnetic_order": "none"}, "notes_on_the_results": {"notes": ["Those differ slightly, which adds to the error of any difference between the runs, and can by itself fail a check.", "VASP then ran DD-RSH-CAM on three of the defect's structures and on the perfect cell, with the atoms held. Those are the states that were stable in r²SCAN or might become so, and the hybrid hasn't tested any other charge. The valence-band top is the perfect cell's highest level, moved by r²SCAN's step from its k-point to the true top, and the gap of 1.3 eV is DD-RSH-CAM's by our DFT code. DD-RSH-CAM's share of exact exchange falls from 100% at short range to 15% at long range, which is the inverse of the crystal's electronic permittivity, and is half way between at 0.4 Å.", "As the Fermi level rises through the gap, the defect's charge goes from +1 to 0. (+1/0) is shallow: no deeper state of its electron was found, and a hydrogen-like model with a calculated band mass of 0.32 free-electron masses binds it by roughly 0.022 eV. No negative state was found to be stable in the gap (though the crossing (+1/−1) lies only 0.07 eV inside the conduction band).", "Counting from the valence-band top, the study from r²SCAN's energies, in HSE06's gap of 0.9 eV, has (+1/0) shallow, about 0.022 eV from the conduction-band bottom by a hydrogen-like model.", "At a charge of +1, it has 4 Ag at 2.60 to 3.33 Å and 4 K at 3.04 to 3.45 Å, where S had 4 Ag at 2.48 to 3.22 Å and 4 K at 3.13 to 3.33 Å.", "In DD-RSH-CAM some of the charge is in a band at a charge of 0, so that state is left out.", "These further numbers aren't settled. A state at a charge of 0 isn't counted, since some of the charge is in a band. If it is counted, then by DD-RSH-CAM's own states, at +1, 0 and −1, (+1/0) lies 0.16 eV inside the conduction band. The energy of so spread an electron depends on the cell. At its one k-point, the perfect crystal's lowest empty level lies 0.50 eV above the conduction-band bottom, and the electron gains up to 0.25 eV by exchange with itself."]}, "run_times": {"this_property": ["Our DFT code, r²SCAN DFPT permittivity and Born charges with their ground state (18 atoms, 120 k-points, further k-points of its own for the field's response): 4.6 min on 16 vCPUs (Intel Xeon).", "Our DFT code, RPA@r²SCAN dielectric matrix at one q-point with its ground state (18 atoms, 3 k-points, 1,720 empty bands, 150 eV screening cutoff): 27 s on 16 vCPUs (AMD EPYC).", "Our DFT code, DD-RSH-CAM single point (18 atoms, 60 k-points): 2.8 min on 32 vCPUs (Intel Xeon).", "Our DFT code, r²SCAN single point (18 atoms, 36 k-points): 22 s on 4 vCPUs (Intel Xeon).", "Our DFT code, HSE06 single point, 2 runs (18 atoms, 60 k-points): 3.1 to 3.4 min each on 32 vCPUs (Intel Xeon).", "Our DFT code, r²SCAN single point with band energies (18 atoms, 60 k-points, bands at 4 k-points): 51 s on 4 vCPUs (Intel Xeon).", "Our DFT code, r²SCAN DFPT permittivity and Born charges with their ground state (18 atoms, 25 k-points): 9.2 min on 16 vCPUs (Intel Xeon).", "Our DFT code, r²SCAN DFPT Γ-point phonons with their ground state (18 atoms, 25 k-points): 14 min on 16 vCPUs (AMD EPYC).", "pydefect, finite-size charge corrections, 13 runs: 2 to 3 s each on 4 vCPUs, summing to 28 s.", "Its runs, timed or not, include those on the perfect crystal, and the semilocal search for the defect's structures."]}}